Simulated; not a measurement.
{"step": "AlI3* → AlI2* + I*", "covered_by": "I*, 6 in the cell, or 6.4 a nm²", "face": "NiAl(110)", "about": "Part of a network of reactions for the thermal atomic layer deposition of NiAl on itself. The slab was cut from the crystal at rev-vdW-DF2's lattice (a = 2.881 Å), and is 6.2 Å thick, with its lowest 50% of atoms held and Al and Ni outermost. In rev-vdW-DF2 it had the lowest surface energy of 8 endings of 5 low-index faces that aren't polar, each in its smallest cell, at chemical potentials midway between those of the film's equilibria with its two neighbouring solids. In rev-vdW-DF2's tests of this slab with Cl, CO and an adatom, a finer k-mesh than the energies' moved an energy of adsorption by up to 0.02 eV (1.2%), a wider cell (where the site was the same) by 0.01 eV (1.1%), and more held layers by 0.04 eV (2.9%), where the percentages are of those energies' mean size.", "method": "Plane-wave PAW DFT in our DFT code. rev-vdW-DF2 made the structures and vibrations, from starts that learned potentials proposed, and r²SCAN+rVV10, optB88-vdW and RPBE are single points on those structures. optB88-vdW is close kin to rev-vdW-DF2, so their agreement shows little. RPBE has no dispersion, so it binds large fragments too weakly, to the slab and to each other. A star marks what is adsorbed. Energies are electronic, with no zero-point energy unless they say so. PET-MAD ran with D3 dispersion. The layer's copies are spectators, and whatever the equation names is added to them. Every structure has that same count, which stay whole on the slab but are arranged anew, and its energy is taken against the layer alone, as its own search arranged it, which needn't be the lowest way. What is added can squeeze the spectators into the rest of a small cell, which can cost more than on a wide face at this coverage. Only a metal atom that is added, bare or in a complex, may bond to spectators, and not if one of its ligands is their like. Any other bond to one counts as another species, and so as another step. Whether such a layer would form, or last at a process's temperature, isn't tested here. Each reactant and product is at its lowest found, in a cell of its own with the whole layer. But AlI3* was sought by landing the free molecule, so a lower form may lie behind a barrier. A path may pass through such a form, and the values still count from the given one.", "the_layer_alone_in_rev-vdW-DF2": {"copies_by_their_bonds": {"I to 2 Al and 2 Ni": 2, "I to 2 Al and 1 Ni": 2, "I to 1 Al and 1 Ni": 2}}, "search": "The learned potential PET-MAD began 36 scans and 80 guesses with the bonds half made, tried tops in 64 further arrangements of the spectators, and refined the lowest.", "known_errors": ["Against 15 barriers of small molecules on Ru, Rh, Ir and NiAl, derived from measurements (three are those of functionals that match molecular beams, one of them RPBE), the mean absolute error was 0.41 eV (46% of the mean size) in rev-vdW-DF2, 0.50 (55%) in r²SCAN+rVV10, 0.35 (39%) in optB88-vdW and 0.16 (18%) in RPBE. On average rev-vdW-DF2 put the 7 from the gas 0.56 eV (77%) too low, the 5 splittings on the surface 0.29 eV (31%) too low and the 3 recombinations 0.28 eV (22%) too high. In rev-vdW-DF2, 29 differences between them of over 0.2 eV (0.87 on average) were 58% off, and 86% had the right sign. So rev-vdW-DF2 missed our pass mark (0.2 eV and 25%, with differences under 50% off and 85% right in sign). RPBE met it. Trends between faces are barely tested. No measured case had a halogen, a precursor or a large ligand, or was on Mo or a silicide.", "In all 26 whole reactions that were checked against tabulated enthalpies (of metal halides, carbonyls and RuO₄), all four methods put the way from the gaseous precursor to the film too far uphill, by a mean 1.6 to 1.9 eV a molecule (47% to 57% of the mean size). Their spread doesn't show this error, and how it's shared among the steps is unknown.", "That check is of clean faces. Among spectators only two values were checked, water's binding among O on Ru and CO's barrier to burning among O on Rh (with 0.44 of a layer, against the measured 0.5), and the mean absolute error was 0.18 eV (20% of the mean size) in rev-vdW-DF2, 0.33 (37%) in r²SCAN+rVV10, 0.18 (21%) in optB88-vdW and 0.27 (30%) in RPBE. These are too few for a pass.", "A lower arrangement may exist. A fragment that is no step's reactant has seldom had such a start.", "Of 161 random states and tops on covered faces, a search twice as long from another seed found one lower by over 0.1 eV for 29 (18%), by 1.12 eV at most, and only a higher one for 25. It found one for 1 of the 2 that had none.", "In 14 random cases with no spin in the narrower cells, VASP's r²SCAN+rVV10 gave the saddles' heights over their two ends within 0.008 eV of this program's on average (1.0% of their mean size), and 0.04 eV at worst."], "outcome": "Its barrier is unknown, which doesn't show that the step is slow. The search with the potential found no path from these reactants to these products. That may mean that the layer leaves it no room or reacts with it, or only that the search failed.", "notes": ["AlI3* has no energy on this layer, as no calculation of it there had given one."], "run_times": ["a search for a fragment's layers with the learned potential PET-MAD (74 atoms): 964 s on 16 vCPUs (AMD EPYC).", "anneals by molecular dynamics, and relaxations with a learned potential, and not DFT (70 atoms): 63 s on one shared H100.", "relaxations with a learned potential, and not DFT (70 atoms): 2 s on one shared H100.", "rev-vdW-DF2 relaxation of a slab in our DFT code, 4 runs (70 atoms): 42 to 103 s each on 16 vCPUs (AMD EPYC).", "rev-vdW-DF2 single point on a slab in our DFT code, with a search for lower electronic states (70 atoms): 271 s on 16 vCPUs (AMD EPYC).", "a search for a fragment's poses with the learned potential PET-MAD (68 atoms): 404 s on 16 vCPUs (AMD EPYC).", "a search for a step's saddles with the learned potential PET-MAD, 2 runs (68 to 74 atoms): 650 to 770 s each on 16 vCPUs (AMD EPYC).", "a search for a fragment's poses among spectators with the learned potential PET-MAD (74 atoms): 224 s on 16 vCPUs (AMD EPYC)."]}